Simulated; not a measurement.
{"formula": "MgPd3", "space_group": "I4/mmm", "property": "relaxed structure and formation energy", "method": {"name": "r²SCAN", "program": "dft", "known_error": "On alloys and other crystals with few anions or none in our tests, it missed measured formation enthalpies by 0.05 eV per atom and volumes by 1.5% on average."}, "notes": ["A learned potential took the relaxation's first steps, and DFT finished it. No distortion of lower symmetry was looked for, except any that an order of spins or orbitals brings, so the crystal may be unstable against one.", "The hull is built from a list of measured and predicted phases of these elements, in the same method. Most of those were relaxed by a learned potential and then loosely by DFT, which in a few left the potential's cell as it was.", "In our tests the cohesive energies of 22 transition metals missed by 0.4 eV per atom on average, and a compound carries its elements' errors in proportion.", "The states at the Fermi level are averaged over about 0.1 eV.", "A label such as Pd1 counts that element's sites, in the structure's order.", "The relaxed crystal is itself among the listed phases, one from the Materials Project."], "values": {"formation_energy_eV_per_atom": -0.471, "energy_above_hull_meV_per_atom": 0, "cohesive_energy_eV_per_atom": 3.97, "band_gap_eV": 0.0, "states_at_fermi_level_per_eV_per_atom": 0.94, "unenhanced_sommerfeld_coefficient_mJ_per_K2_per_mol_of_atoms": 2.22, "density_g_per_cm3": 9.39, "volume_Å3_per_atom": 15.19, "magnetic_order": "none", "dimensions_of_bonding": 3, "is_polar": false, "nearest_neighbours_Å": {"Mg–Pd": 2.76, "Pd–Pd": 2.78}, "neighbours": {"Mg": "12 Pd (4 at 2.76, 4 at 2.78 and 4 at 2.80 Å) [cuboctahedron]", "Pd1": "4 Mg at 2.76 Å and 8 Pd (4 at 2.78 and 4 at 2.79 Å) [cuboctahedron]", "Pd2": "8 Pd at 2.78 Å and 4 Mg at 2.80 Å [cuboctahedron]", "Pd3": "8 Pd (4 at 2.78 and 4 at 2.79 Å) and 4 Mg at 2.78 Å [cuboctahedron]"}, "shortest_distances_of_other_pairs_Å": {"Mg–Mg": 3.88}, "lowest_mixture_of_other_formulas": [{"formula": "MgPd4", "space_group": "I4/m", "share_of_atoms": 0.625, "formation_energy_eV_per_atom": -0.387, "structure_is_from": "Alexandria"}, {"formula": "MgPd2", "space_group": "Pnma", "share_of_atoms": 0.375, "formation_energy_eV_per_atom": -0.587, "structure_is_from": "the Materials Project"}], "energy_above_that_mixture_meV_per_atom": -9}, "structure": {"cell": {"a": 3.931, "c": 15.734}, "sites": [["Mg", "4e", 0, 0, 0.1234], ["Pd", "4c", 0, 0.5, 0], ["Pd", "4d", 0, 0.5, 0.25], ["Pd", "4e", 0, 0, 0.3745]], "relaxed_in": "r²SCAN", "before_relaxation": {"source": "a calculated one from the Materials Project", "space_group": "I4/mmm", "cell": {"a": 3.931, "c": 15.792}, "sites": [["Mg", "4e", 0, 0, 0.1236], ["Pd", "4c", 0, 0.5, 0], ["Pd", "4d", 0, 0.5, 0.25], ["Pd", "4e", 0, 0, 0.3747]]}}, "notes_on_the_results": {"notes": ["The formation energy is relative to hcp Mg and fcc Pd (ferromagnetic in r²SCAN, unlike the real metal; the moments lower it by about 10 meV per atom).", "Another structure of this formula, one from the Materials Project in space group Pm-3m, lies 8 meV per atom above the crystal.", "No lower state came from starting with parallel or opposed spins."]}, "run_times": {"relaxation_and_ground_state": ["The learned potential PET-MAD, first guess at the structure, which DFT may not use (8 atoms): 12 s on 4 vCPUs (Intel Xeon).", "r²SCAN single point, 10 runs (8 atoms): from 5 s (243 k-points, light settings) to 90 s (243 k-points, spin-polarised, light settings) on 4 vCPUs, summing to 5.2 min.", "r²SCAN single point (8 atoms, 243 k-points, spin-polarised, light settings): 12 s on 16 vCPUs (AMD EPYC).", "r²SCAN relaxation, 2 runs (8 atoms, 400 k-points, spin-polarised, 7 steps): 3.4 to 5.0 min each on 4 vCPUs (Intel Xeon).", "r²SCAN single point with band energies (8 atoms, 400 k-points, bands at 172 k-points): 25 s on 4 vCPUs (Intel Xeon).", "Together these used 61 vCPU-minutes."]}}